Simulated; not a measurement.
{"formula": "SrMgCdBr6", "space_group": "P-31c", "property": "relaxed structure and formation energy", "method": {"name": "r²SCAN+rVV10", "program": "dft"}, "notes": ["A learned potential took the relaxation's first steps, and DFT finished it. No distortion of lower symmetry was looked for, except any that an order of spins or orbitals brings, so the crystal may be unstable against one.", "The hull is built from a list of measured and predicted phases of these elements, in the same method. Most of those were relaxed by a learned potential and then loosely by DFT, which in a few left the potential's cell as it was.", "Our list of phases has no other structure of this formula, so none was compared.", "The gap of a halide in r²SCAN+rVV10 is typically 25 to 35% too narrow, by our tests."], "structure": {"cell": {"a": 6.965, "c": 13.101}, "sites": [["Sr", "2b", 0, 0, 0], ["Mg", "2c", "1/3", "2/3", 0.25], ["Cd", "2d", "2/3", "1/3", 0.25], ["Br", "12i", 0.0105, 0.3652, 0.1319]], "relaxed_in": "r²SCAN+rVV10", "before_relaxation": {"source": "a calculated one from the Alexandria database", "space_group": "P-31c", "cell": {"a": 7.079, "c": 13.341}, "sites": [["Sr", "2b", 0, 0, 0], ["Mg", "2c", "1/3", "2/3", 0.25], ["Cd", "2d", "2/3", "1/3", 0.25], ["Br", "12i", 0.0117, 0.3654, 0.133]]}}, "values": {"formation_energy_eV_per_atom": -1.689, "energy_above_hull_meV_per_atom": 38, "cohesive_energy_eV_per_atom": 3.24, "band_gap_eV": 4.08, "gap_is_direct": true, "least_direct_gap_eV": 4.08, "density_g_per_cm3": 4.25, "volume_Å3_per_atom": 30.57, "magnetic_order": "none", "dimensions_of_bonding": 3, "is_polar": false, "nearest_neighbours_Å": {"Mg–Br": 2.67, "Cd–Br": 2.77, "Sr–Br": 3.05}, "neighbours": {"Sr": "6 Br at 3.05 Å [SrBr₆ octahedron]", "Mg": "6 Br at 2.67 Å [MgBr₆ octahedron, angles 86 to 94°]", "Cd": "6 Br at 2.77 Å [CdBr₆ octahedron, angles 83 to 94°]", "Br": "1 Mg at 2.67 Å, 1 Cd at 2.77 Å and 1 Sr at 3.05 Å"}, "lowest_mixture_of_other_formulas": [{"formula": "CdBr2", "space_group": "P6_3mc", "share_of_atoms": 0.333, "formation_energy_eV_per_atom": -1.048, "structure_is_from": "the Materials Project"}, {"formula": "MgBr2", "space_group": "P-3m1", "share_of_atoms": 0.333, "formation_energy_eV_per_atom": -1.71, "structure_is_from": "the Materials Project"}, {"formula": "SrBr2", "space_group": "P4/n", "share_of_atoms": 0.333, "formation_energy_eV_per_atom": -2.424, "structure_is_from": "the Materials Project"}], "energy_above_that_mixture_meV_per_atom": 38}, "notes_on_the_results": {"notes": ["Through its 6 Br, Sr shares corners with 6 Mg and 6 Cd. Through its 6 Br, Mg shares edges with 3 Cd, and corners with 6 Sr. Through its 6 Br, Cd shares edges with 3 Mg, and corners with 6 Sr.", "The formation energy is relative to fcc Sr (ferromagnetic in r²SCAN+rVV10, unlike the real metal; the moments lower that metal by about 8 meV per Sr atom), hcp Mg, hcp Cd and solid Br₂.", "No moments survive from a start with parallel spins.", "The band gap is direct, at Γ. The valence bands are as high at a point near k = (0.26, −0.13, 0.47), to within 0.01 eV. Here k is in the reciprocal axes of the conventional cell."], "on_the_method": {"known_error": "On compounds with a large volume per atom in our tests, it missed measured formation enthalpies by 0.06 eV per atom and volumes by 1.7% on average. Its competing phases and elements may have used any of our builds. Put on one zero, their energies agreed within 0.13 meV per atom in nine of ten, but about one magnetic run in fifty ended in another state."}}, "run_times": {"relaxation_and_ground_state": ["The learned potential PET-MAD, first guess at the structure, which DFT may not use (18 atoms): 15 s on 4 vCPUs (Intel Xeon).", "r²SCAN+rVV10 single point, 2 runs (18 atoms): 43 s (32 k-points, spin-polarised) and 47 s (75 k-points) on 4 vCPUs (Intel Xeon).", "r²SCAN+rVV10 relaxation (18 atoms, 32 k-points, 4 steps): 6 s on 16 vCPUs (AMD EPYC).", "r²SCAN+rVV10 single point with band energies, 3 runs (18 atoms, 32 k-points): from 8 s (bands at 27 k-points) to 14 s (bands at 25 k-points) on 16 vCPUs (Intel Xeon), summing to 31 s.", "Together these used 17 vCPU-minutes."]}}